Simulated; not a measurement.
{"formula": "SrFeO3", "space_group": "Pm-3m", "property": "relaxed structure and formation energy", "method": {"name": "r²SCAN+U (U = 2.5 eV on Fe)", "program": "dft", "known_error": "On oxides and halides with a U in our tests, it missed measured formation enthalpies by 0.03 eV per atom and volumes by 1% on average. Its competing phases and elements may have used any of our builds. Put on one zero, their energies agreed within 0.13 meV per atom in nine of ten, but about one magnetic run in fifty ended in another state."}, "notes": ["A learned potential took the relaxation's first steps, and DFT finished it. No distortion of lower symmetry was looked for, except any that an order of spins or orbitals brings, so the crystal may be unstable against one.", "The hull is built from a list of measured and predicted phases of these elements, in the same method. Most of those were relaxed by a learned potential and then loosely by DFT, which in a few left the potential's cell as it was.", "The energies of the metals with a U, and of O₂, F₂ and Cl₂, each have a shift that is fitted to measured formation enthalpies.", "The states at the Fermi level are averaged over about 0.1 eV.", "The formation energy is relative to fcc Sr (ferromagnetic in r²SCAN, unlike the real metal; the moments lower that metal by about 8 meV per Sr atom), Fe's fitted energy and O₂'s fitted energy.", "The relaxed crystal is itself among the listed phases, one from the Materials Project.", "r²SCAN+U can choose the wrong magnetic order, or give one to a crystal that really has none."], "caution": "Some of these results are doubtful; see the notes after them.", "structure": {"cell": {"a": 3.85}, "sites": [["Sr", "1a", 0, 0, 0], ["Fe", "1b", 0.5, 0.5, 0.5], ["O", "3c", 0, 0.5, 0.5]], "relaxed_in": "r²SCAN+U (U = 2.5 eV on Fe)", "before_relaxation": {"source": "a calculated one from the Materials Project", "space_group": "Pm-3m", "cell": {"a": 3.829}, "sites": [["Sr", "1a", 0, 0, 0], ["Fe", "1b", 0.5, 0.5, 0.5], ["O", "3c", 0, 0.5, 0.5]]}}, "values": {"formation_energy_eV_per_atom": -2.236, "energy_above_hull_meV_per_atom": 0, "band_gap_eV": 0.0, "states_at_fermi_level_per_eV_per_atom": 0.11, "unenhanced_sommerfeld_coefficient_mJ_per_K2_per_mol_of_atoms": 0.25, "density_g_per_cm3": 5.57, "volume_Å3_per_atom": 11.41, "magnetic_order": "ferromagnetic", "kind_of_order_is_decided_in_this_method": true, "net_moment_μB_per_formula_unit": 4.0, "dimensions_of_bonding": 3, "is_polar": false, "nearest_neighbours_Å": {"Fe–O": 1.92, "Sr–O": 2.72}, "neighbours": {"Sr": "12 O at 2.72 Å [SrO₁₂ cuboctahedron]", "Fe": "6 O at 1.92 Å [FeO₆ octahedron]", "O": "2 Fe at 1.92 Å (180° apart) and 4 Sr at 2.72 Å"}, "shortest_distances_of_other_pairs_Å": {"Sr–Fe": 3.33, "Sr–Sr": 3.85, "Fe–Fe": 3.85}, "lowest_mixture_of_other_formulas": [{"formula": "Sr16Fe16O47", "space_group": "I4/mmm", "share_of_atoms": 0.988, "formation_energy_eV_per_atom": -2.255, "structure_is_from": "the Materials Project"}, {"formula": "O2", "share_of_atoms": 0.013}], "energy_above_that_mixture_meV_per_atom": -10}, "measured": ["The measured magnetic order is antiferromagnetic, helical, k = (0.129, 0.129, 0.129), at 2 K, by neutron diffraction, on a single crystal (Reehuis et al., arXiv:1207.0921, 2012).", "The measured ordered moment of its Fe atoms is 2.96 μB, at 2 K, by neutron diffraction, on a single crystal (Reehuis et al., arXiv:1207.0921, 2012).", "The measured Néel temperature is 133 K, by neutron diffraction, on a single crystal (Reehuis et al., arXiv:1207.0921, 2012).", "The measured highest infrared-active phonon that isn't an LO mode is 559 cm⁻¹, at room temperature, by far-infrared ellipsometry, on a single crystal (Adler et al., arXiv:cond-mat/0512510, 2005).", "The measured resistivity is 750 μΩ cm, at room temperature, on an epitaxial film (Hong et al., Applied Physics Letters, 2017).", "The measured hyperfine field of its Fe atoms is 32.7 T, at 5 K, by Mössbauer spectroscopy, on a powder (Kolesnik et al., arXiv:cond-mat/0302214, 2003).", "The measured isomer shift of its Fe atoms is 0.059 mm/s, relative to α-iron, at 293 K, by Mössbauer spectroscopy, on a powder (Kolesnik et al., arXiv:cond-mat/0302214, 2003).", "A real order can be non-collinear, or repeat over a longer distance than any of the few arrangements that are calculated.", "An ordered moment that is measured by neutrons includes the orbital part, and in an antiferromagnet is lowered by zero-point fluctuations of the spins, while a calculated one is the spin within a sphere.", "Measured on SrFeO3 (Pm-3m): band gap 0.0 eV (film, ellipsometry).", "Measured: density 5.488 g/cm³ (perovskite, from unit-cell volume).", "Measured: saturation moment per atom 0.7 μB (in a saturating field, 4 K, pulsed-field magnetization along [111])."], "notes_on_the_results": {"notes": ["Through its 12 O, Sr shares faces with 6 Sr and 8 Fe, and corners with 12 Sr. Through its 6 O, Fe shares faces with 8 Sr, and corners with 6 Fe (Fe–O–Fe 180°).", "Another structure of this formula, one built by analogy with a form of SrMnO₃, in space group C222_1, lies 48 meV per atom above the crystal.", "Not all of this formula's structures in our list were calculated, and another may lie nearer to the crystal in energy than the one that is 48 meV per atom higher.", "The Fe ions lie on a symmetry axis and, by a rough count from the net moment, may have their d level partly filled, and no run started from a Jahn–Teller distortion that alternates from ion to ion. So r²SCAN+U could have missed a gap that needs such a distortion, or an order of the orbitals or charges.", "Occupations of the d shells' natural orbitals, out of 1 for each spin, with U = 2.5 eV on Fe: Fe, majority 1.00 × 3, 0.87 × 2 and minority 0.29 × 2, 0.17 × 3.", "The electrons with a U may settle in several states, and this is the lowest that a search found in this cell.", "The crystal comes out as a metal with its U, which suits insulators: a U favours moments, and an order of charges or orbitals that would open a gap can be missed."]}, "run_times": {"relaxation_and_ground_state": ["r²SCAN+U single point, 21 runs (spin-polarised): from 3 s (5 atoms, 256 k-points) to 24 s (5 atoms, 1,458 k-points) on 4 vCPUs, summing to 2.5 min.", "r²SCAN+U search for the lowest filling of the orbitals, 2 runs (5 atoms, 54 k-points, spin-polarised, light settings): 2 to 3 s each on 4 vCPUs (Intel Xeon).", "r²SCAN+U relaxation (5 atoms, 686 k-points, spin-polarised, 5 steps): 6 s on 4 vCPUs (AMD EPYC 9R45).", "r²SCAN+U relaxation (10 atoms, 810 k-points, spin-polarised, 4 steps): 4 s on one H100 GPU.", "r²SCAN+U single point (5 atoms, 500 k-points, light settings): 1 s on 4 vCPUs (AMD EPYC 9R45).", "r²SCAN+U single point, 2 runs (20 atoms, spin-polarised): 11 s (256 k-points, light settings) and 19 s (512 k-points) on 16 vCPUs (AMD EPYC).", "r²SCAN+U single point (5 atoms, 1,024 k-points, spin-polarised, light settings): 9 s on 4 vCPUs (AMD EPYC).", "r²SCAN+U relaxation (20 atoms, 196 k-points, spin-polarised, 4 steps): 14 s on 16 vCPUs (AMD EPYC).", "r²SCAN+U single point with band energies, 2 runs (5 atoms, 2,048 k-points, spin-polarised): 6 s (bands at 4 k-points) and 12 s (bands at 140 k-points) on 4 vCPUs (Intel Xeon).", "Together these used 24 vCPU-minutes and 4 s of an H100."]}}